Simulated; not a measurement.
{"formula": "V3Te", "space_group": "Pm-3n", "property": "surface energy and work function", "of": {"face": "(1 1 1)", "termination": "half a plane of V, with Te at 0.70 Å beneath it as cut"}, "method": {"name": "r²SCAN on a slab", "program": "dft", "known_error": "In our r²SCAN tests, work functions were 0.2 eV too low on average and up to 0.7 (37 faces of 16 crystals), and five elements' mean surface energies within 21% of measurement; compounds' are untested."}, "notes": ["The surface stress is rough: in our test on one face of a metal, it went from 0.8 to 1.9 N/m with the mesh and the thickness.", "The cut leaves half of one plane on each side, and a face that ends in a whole plane can have very different values.", "The cut breaks 36.3 V–V (2.44 to 2.99 Å) and 29.1 V–Te (2.73 Å) bonds per nm², for the two new faces together.", "The slab is bare and stoichiometric. A learned potential (PET-OMat) chose its cut and starting positions, from which r²SCAN relaxed it. A reconstruction may have been missed, and no other thickness was tried.", "The values leave out spin–orbit coupling."], "structure": {"cell": {"a": 4.882}, "sites": [["V", "6c", 0.25, 0, 0.5], ["Te", "2a", 0, 0, 0]], "relaxed_in": "r²SCAN", "starting_structure": "a calculated one from the Alexandria database", "slab": {"atoms": 64, "thickness_A": 11.3, "surface_cell": {"a": 6.9, "b": 11.96, "gamma": 90.0}}}, "values": {"surface_energy_J_per_m2": 1.98, "work_function_eV": 3.8, "tensile_surface_stress_averaged_over_directions_N_per_m": 2.1, "outer_atoms_move_out_from_slab_middle_A": {"V": -0.23}}, "ground_state": {"method": "r²SCAN", "program": "dft", "energy_above_hull_meV_per_atom": 130, "magnetic_order": "none"}, "notes_on_the_results": {"notes": ["Another cut of this face gives 2.05 J/m², as the mean of its two sides."]}, "run_times": {"this_property": ["The learned potential PET-OMat, first guess at the structure, which DFT may not use (8 atoms): 7 s on 4 vCPUs (AMD EPYC).", "The learned potential PET-OMat, screening and relaxations of candidate slabs, 3 runs (at most 112 atoms): from 54 s (1 face) to 1.9 min (8 faces) on 16 vCPUs, summing to 3.9 min.", "r²SCAN relaxation in a fixed cell, 2 runs (24 atoms, 48 k-points, cell with vacuum): 75 s (5 steps) and 3.3 min (6 steps) on 4 vCPUs.", "r²SCAN single point, 4 runs: from 30 s (16 atoms, 896 k-points) to 4.1 min (24 atoms, 96 k-points, cell with vacuum) on 4 vCPUs, summing to 9.8 min.", "r²SCAN relaxation in a fixed cell, 4 runs (cell with vacuum): from 32 s (32 atoms, 36 k-points, 5 steps) to 3.6 min (64 atoms, 24 k-points, 7 steps) on 16 vCPUs (AMD EPYC), summing to 6.5 min.", "r²SCAN single point, 5 runs: from 25 s (32 atoms, 64 k-points, cell with vacuum) to 2.2 min (64 atoms, 40 k-points, cell with vacuum) on 16 vCPUs (AMD EPYC), summing to 5.2 min.", "r²SCAN single point, 2 runs (8 atoms): 29 s (2,016 k-points) and 49 s (1,472 k-points) on 4 vCPUs (AMD EPYC).", "Together these used 5.2 vCPU-hours.", "These runs were for 6 cuts of its faces together."]}}